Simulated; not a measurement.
{"formula": "NiSbP", "space_group": "P2_13", "property": "band gap", "method": {"name": "HSE06, without phonons or spin–orbit coupling, but for the values that name the coupling", "program": "dft", "known_error": "In our tests HSE06 closed several narrow gaps, of up to 0.3 eV, and an optical one of 0.75 eV. A zero can also be false where the real crystal has a lower symmetry."}, "values": {"band_gap_eV": 0.0, "band_gap_with_spin_orbit_eV": 0.0}, "structure": {"cell": {"a": 5.858}, "sites": [["Ni", "4a", 0.2715, 0.2715, 0.2715], ["Sb", "4a", 0.626, 0.626, 0.626], ["P", "4a", 0.8754, 0.8754, 0.8754]], "relaxed_in": "r²SCAN", "starting_structure": "a calculated one from the Alexandria database"}, "ground_state": {"method": "r²SCAN", "program": "dft", "energy_above_hull_meV_per_atom": 92, "band_gap_eV": 0.0, "band_gap_with_spin_orbit_eV": 0.0, "magnetic_order": "none"}, "notes_on_the_results": {"notes": ["The valence and conduction bands overlap, by at least 0.39 eV.", "When HSE06 is made self-consistent with spin–orbit coupling, any gap is still under 0.05 eV."]}, "run_times": {"this_property": ["HSE06 single point with band energies (12 atoms, 5×5×5 k-mesh, bands at 5 k-points): 23 s on 16 vCPUs (AMD EPYC).", "HSE06+SOC single point with band energies (12 atoms, 5×5×5 k-mesh, bands at 2 k-points): 4.6 min on 32 vCPUs (Intel Xeon).", "Together these used 2.6 vCPU-hours."]}}